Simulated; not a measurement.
{"formula": "NiPtGa", "space_group": "P6_3/mmc", "property": "relaxed structure and formation energy", "method": {"name": "r²SCAN", "program": "our DFT code", "known_error": "On alloys and other crystals with few anions or none in our tests, it missed measured formation enthalpies by 0.05 eV per atom and volumes by 1.5% on average. Its competing phases and elements may have used any of our builds. Put on one zero, their energies agreed within 0.13 meV per atom in nine of ten, but about one magnetic run in fifty ended in another state."}, "notes": ["A learned potential took the relaxation's first steps, and DFT finished it. No distortion of lower symmetry was looked for, except any that an order of spins or orbitals brings, so the crystal may be unstable against one.", "The values with spin–orbit coupling rest on a further run, with no atom moved. All the others leave it out. In our tests on six compounds, our DFT code and VASP differed by 0.01 eV per atom on average in the coupling's effect on the formation energy.", "The hull is built from a list of measured and predicted phases of these elements, in the same method. Most of those were relaxed by a learned potential and then loosely by DFT, which in a few left the potential's cell as it was.", "In our tests the cohesive energies of 22 transition metals missed by 0.4 eV per atom on average, and a compound carries its elements' errors in proportion.", "The states at the Fermi level are averaged over about 0.1 eV.", "The formation energy is relative to ferromagnetic fcc Ni, fcc Pt and α-Ga."], "values": {"formation_energy_eV_per_atom": -0.468, "energy_above_hull_meV_per_atom": 29, "cohesive_energy_eV_per_atom": 4.86, "band_gap_eV": 0.0, "states_at_fermi_level_per_eV_per_atom": 0.3, "unenhanced_sommerfeld_coefficient_mJ_per_K2_per_mol_of_atoms": 0.71, "density_g_per_cm3": 13.62, "volume_Å3_per_atom": 13.14, "magnetic_order": "none", "formation_energy_with_spin_orbit_eV_per_atom": -0.451, "band_gap_with_spin_orbit_eV": 0.0, "states_at_fermi_level_with_spin_orbit_per_eV_per_atom": 0.32, "dimensions_of_bonding": 3, "is_polar": false, "nearest_neighbours_Å": {"Ni–Ga": 2.37, "Pt–Pt": 2.71}, "neighbours": {"Ni": "5 Ga (3 at 2.37 and 2 at 2.71 Å) and 6 Pt at 2.73 Å", "Pt": "2 Pt at 2.71 Å, 6 Ni at 2.73 Å and 6 Ga at 2.73 Å", "Ga": "5 Ni (3 at 2.37 and 2 at 2.71 Å) and 6 Pt at 2.73 Å"}, "shortest_distances_of_other_pairs_Å": {"Ni–Ni": 3.6, "Ga–Ga": 3.6}, "lowest_mixture_of_other_formulas": [{"formula": "Ni2PtGa", "space_group": "P4/mmm", "share_of_atoms": 0.667, "formation_energy_eV_per_atom": -0.391, "structure_is_from": "the Materials Project"}, {"formula": "PtGa", "space_group": "P6_3/mmc", "share_of_atoms": 0.333, "formation_energy_eV_per_atom": -0.708, "structure_is_from": "Alexandria"}], "energy_above_that_mixture_meV_per_atom": 29}, "structure": {"cell": {"a": 4.1, "c": 5.418}, "sites": [["Ni", "2c", "1/3", "2/3", 0.25], ["Pt", "2a", 0, 0, 0], ["Ga", "2d", "1/3", "2/3", 0.75]], "relaxed_in": "r²SCAN", "before_relaxation": {"source": "a calculated one from the Alexandria database", "space_group": "P6_3/mmc", "cell": {"a": 4.153, "c": 5.466}, "sites": [["Ni", "2c", "1/3", "2/3", 0.25], ["Pt", "2a", 0, 0, 0], ["Ga", "2d", "1/3", "2/3", 0.75]]}}, "notes_on_the_results": {"notes": ["Another structure of this formula, one from OQMD in space group C2/m, lies 17 meV per atom below the crystal. That structure has a formation energy of −0.485 eV per atom and 13.3 Å³ per atom, and is listed with 6 atoms in its primitive cell. On its own mesh of k-points, that structure's gap is zero in r²SCAN.", "No lower state came from starting with parallel spins."]}, "run_times": {"relaxation_and_ground_state": ["The learned potential PET-OMat, first guess at the structure, which DFT may not use (6 atoms): 11 s on 4 vCPUs (AMD EPYC).", "Our DFT code, r²SCAN single point, 5 runs (6 atoms): from 7 s (180 k-points, spin-polarised) to 15 s (1,296 k-points) on 4 vCPUs (Intel Xeon), summing to 53 s.", "Our DFT code, r²SCAN relaxation (6 atoms, 567 k-points, 5 steps): 13 s on 4 vCPUs (Intel Xeon).", "Our DFT code, r²SCAN single point with band energies (6 atoms, 800 k-points, bands at 218 k-points): 14 s on 4 vCPUs (Intel Xeon).", "Our DFT code, r²SCAN single point with density of states (6 atoms, 294 k-points, 2,352-point k-mesh for the density of states): 23 s on 4 vCPUs (Intel Xeon).", "Our DFT code, r²SCAN+SOC single point with density of states (6 atoms, 294 k-points, 2,352-point k-mesh for the density of states): 19 s on 16 vCPUs (Intel Xeon).", "Together these used 13 vCPU-minutes."]}}